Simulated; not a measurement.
{"formula": "Ca2Au2Al3", "space_group": "C2/m", "property": "optical response and colour of a metal", "method": {"name": "r²SCAN", "program": "dft", "known_error": "In our tests on 21 metals, its reflectance near 633 nm missed the measured one by 4 percentage points in the median, but by 19 to 28 in copper, TiN and AuAl₂, and in an earlier test by 38 in VN."}, "notes": ["The spectrum is that of independent particles, without local fields or spin–orbit coupling. The free electrons' damping isn't calculated, but taken as 0.1 eV. The transitions between bands are smeared by 0.1 eV, and their lifetimes, which would smooth peaks and dips, are left out.", "A reflectance is a flat surface's at normal incidence, and the colour is that of its mirror reflection in daylight. They and ε are means over polarisations. The film is free-standing and has that mean ε, and the sunlight is AM1.5G. The sphere is far smaller than the wavelength, and a value for a range is a mean over photon energy.", "r²SCAN puts the filled d bands of Au too high, so any transitions from them begin too low, in a true metal by some tenths of an eV.", "The lowest plasmon is taken as the first energy at which ε₁ rises through zero with an ε₂ under 2, or under 5 if that zero is sharp. The strongest peak of energy loss can lie far higher. Over 8 eV ε₁ often grazes zero, so the plasmon can be many eV wide, and another zero could have counted. Its energy hasn't been tested against measurement."], "values": {"unscreened_plasma_energy_of_free_electrons_eV": 4.7, "least_unscreened_plasma_energy_over_polarisations_eV": 3.9, "polarisation_of_plasmon_and_onset": "in the direction in which the crystal conducts best", "lowest_plasmon_eV": 12.94, "interband_onset_eV": null, "reflectance_percent": {"450 nm": 59, "550 nm": 57, "633 nm": 61, "650 nm": 61}, "permittivity_at_633_nm": {"ε1": -7.0, "ε2": 18}, "interband_ε2": {"0.5 eV": 56, "0.75 eV": 38, "1 eV": 24, "1.25 eV": 24, "1.5 eV": 24, "2 eV": 17, "3 eV": 9.3, "5 eV": 4.8}, "plasmonic_quality_−ε1/ε2_at_633_nm": 0.39, "colour_CIELAB": {"L*": 81, "a*": 2, "b*": -1, "C*": 2}, "sunlight_absorbed_by_an_opaque_piece_percent": 38, "daylight_through_a_10_nm_film_percent": 26, "width_of_hyperbolic_range_eV": 0.0, "absorption_of_a_small_sphere_in_water_um2_per_um3": {"400 to 700 nm": 18, "700 to 1350 nm": 5.8}, "mean_interband_ε2_from_800_to_2500_nm": 31}, "structure": {"cell": {"a": 10.718, "b": 4.313, "c": 7.151, "beta": 117.61}, "sites": [["Ca", "4i", 0.3546, 0, 0.2232], ["Au", "4i", 0.3625, 0, 0.7792], ["Al", "2a", 0, 0, 0], ["Al", "4i", 0.1271, 0, 0.4359]], "relaxed_in": "r²SCAN", "starting_structure": "a calculated one from the Alexandria database"}, "ground_state": {"method": "r²SCAN", "program": "dft", "energy_above_hull_meV_per_atom": 67, "magnetic_order": "none"}, "notes_on_the_results": {"notes": ["The free electrons' plasma energy is 4.70 eV (5.2 along b, 4.9 at 55° from a and 3.9 at 27° from c). The plasmon is given for light polarised in the direction in which the crystal conducts best. With the transitions between bands, the lowest plasmon lies at 12.94 eV, where that polarisation's ε₁ rises through zero and ε₂, with the free electrons' part, is 0.69.", "For light polarised in the direction in which the crystal conducts best, the ε₂ of the transitions between bands is already over 1 at 0.3 eV, the lowest energy that is looked at, so no onset is given. A clear window, in which it stays under 1 just above the plasmon, is looked for only where the plasmon lies under 5 eV.", "At 633 nm, by axis, ε is −12 + 20i at 56° from a, −8.3 + 16i along b and −1.1 + 17i at 28° from c. Depending on the polarisation, the reflectance runs from 53 to 67%, a contrast of 14 points.", "The absorption of a small sphere of it in water has no strong, clear peak between 0.5 and 5 eV, but rises to 98 μm² per μm³ by 5 eV. The sphere's plasmon needs ε₁ near −3.5 and a small ε₂.", "From 5.13 eV to 5.87 eV, ε₁ is negative for one polarisation and positive for another, and that is the widest of several such stretches. But to count as hyperbolic it has to be larger in size than ε₂ in both, and no such range is 0.05 eV wide. Within that stretch it comes nearest at 5.48 eV, where ε is −2.6 + 4.8i along b and 0.52 + 4.7i along a."]}, "run_times": {"this_property": ["r²SCAN single point with independent-particle optics (7 atoms, 450 k-points, 88 bands, k·p interpolation between the k-points): 2.2 min on 4 vCPUs (AMD EPYC)."]}}